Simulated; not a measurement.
{"formula": "PrFe4P12", "space_group": "Im-3", "property": "the thermal expansion, the Grüneisen parameter, and the volume and bulk modulus when warm", "method": {"name": "quasi-harmonic phonons, starting from the crystal as relaxed in r²SCAN", "program": "The DFT code; the learned potential PET-OMat", "settings": {"functional": "r2SCAN", "axes": false}, "run_in": "r²SCAN", "by_quantity": ["bulk modulus: r²SCAN, Reuss's bound at 300 K", "Grüneisen parameter, linear thermal expansion: r²SCAN, quasi-harmonic to first order, at 300 K", "heat capacity: r²SCAN, quasi-harmonic to first order, at constant pressure, with the electrons' part, if any, at 300 K", "mean linear thermal expansion: r²SCAN, quasi-harmonic to first order"], "in_general": "Phonons at a few wavevectors are calculated with the crystal pulled and pushed, after relaxing it in the chosen functional. Grüneisen's relation gives the expansion, at the volume of 0 K. Further anharmonicity and magnetic disorder are left out. For 50 simple crystals at 300 K, PBEsol and r²SCAN were typically 5–10% off measurement, and one time in ten a quarter off (Adachi, 2009; Corruccini and Gniewek, 1961; others). The DFT code gives the forces and stresses. Our own scripts take the compliance and the phonons by finite differences, and sum over the modes. Learned potentials, on structures that they relaxed, usually guide the choice of wavevectors and swelling.", "caveats": ["Learned potentials only chose its wavevectors and screened its stability.", "This first-order formula was chosen here over the full quasi-harmonic one because it matched measured expansions better, and this crystal may have been among those compared.", "Our PAW files hold the 4f electrons of Pr in the core, as those of a trivalent ion, so its 4f moments and levels are left out unless a method treats that shell by name."]}, "values": {"mean_linear_thermal_expansion_at_300_K_by_r²SCAN_in_10⁻⁶/K": 7.4, "mean_linear_thermal_expansion_from_300_to_1000_K_by_r²SCAN_in_10⁻⁶/K": 8.6, "mean_Grüneisen_parameter_at_300_K_by_r²SCAN": 1.42, "thermal_pressure_coefficient_at_300_K_by_r²SCAN_in_MPa/K": 3.55, "Reuss_bulk_modulus_at_300_K_by_r²SCAN_in_GPa": "157.3 (and 163.2 at 0 K without vibrations)", "heat_capacity_at_constant_pressure_at_300_K_by_r²SCAN_in_J/(K·mol_of_atoms)": 21.3, "volume_at_300_K_with_vibrations_by_r²SCAN_in_Å³_per_atom": "14.08 (and 13.95 without them)", "mean_linear_thermal_expansion_at_300_K_in_the_full_quasi-harmonic_approximation_by_r²SCAN_in_10⁻⁶/K": 7.6, "share_of_the_positive_part_of_the_expansion_at_300_K_that_modes_with_a_negative_Grüneisen_parameter_cancel_by_r²SCAN_in_%": 0}, "structure": {"cell": {"a": 7.798}, "sites": [["Pr", "2a", 0, 0, 0], ["Fe", "8c", 0.25, 0.25, 0.25], ["P", "24g", 0, 0.1511, 0.3536]], "relaxed_in": "r²SCAN", "starting_structure": "a measured one from the Crystallography Open Database"}, "notes_on_the_results": {"notes": ["Thermal expansion, quasi-harmonic to first order, in the DFT code with r²SCAN. The phonons are frozen waves at one special wavevector, in a supercell of 34 atoms, with the crystal pulled and pushed by up to 0.8%. The wavevectors were chosen by the learned potential PET-OMat, which gives 7.5 × 10⁻⁶/K for the mean coefficient, on a structure that the potential relaxed and DFT didn't. In our tests such a set typically missed a denser one's mean coefficient by 1%, and one time in ten by 4%.", "At 300 K the mean linear coefficient is 7.4 × 10⁻⁶/K. The mean coefficient is 2.5 at 100 K, 5.9 at 200 K, 8.1 at 400 K, 8.4 at 500 K, 8.8 at 700 K, 9.1 at 1000 K and 9.3 at 1300 K, and averages 8.6 from 300 to 1000 K. The modes and the stiffness are kept as at 0 K, so a real crystal's coefficient usually rises further when hot.", "At 300 K the coefficient is the mean Grüneisen parameter, 1.42, times the heat capacity, 2.49 J/(K cm³), over three times the bulk modulus, 159.5 GPa by Reuss's bound, all at the volume that zero-point motion gives at 0 K. The first two multiply to the thermal pressure coefficient, by which the pressure rises at fixed volume: 3.55 MPa/K. The full quasi-harmonic approximation, which lets the crystal soften as it swells and here, as a simplification, takes each frequency as a straight line in the strain, gives 7.6 × 10⁻⁶/K, which is no surer.", "The lowest third of the modes, at 194 cm⁻¹ on average and with 58% of their kinetic energy on P, have a Grüneisen parameter of 1.17, and add 2.2 × 10⁻⁶/K to the mean coefficient. For the middle third (320 cm⁻¹, 74% on P) those are 1.36 and 2.3, and for the highest (384 cm⁻¹, 80% on P) 1.75 and 2.7. In our test, a finer set of wavevectors typically moved such a parameter by under 0.1, but by up to 0.4, and a frequency by up to 6%. The electrons add 0.1 × 10⁻⁶/K to the mean coefficient. No mode at these wavevectors has a negative Grüneisen parameter.", "Zero-point motion changes the static crystal's volume by +0.59%, and warming to 300 K by a further +0.36%, which makes 14.08 Å³ per atom. That takes the bulk modulus from the static crystal's 163.2 GPa to 157.3. The heat capacity at 300 K is 21.1 J/(K·mol of atoms) at constant volume, and 21.3 at constant pressure. Of each, 0.2 is the electrons'.", "The calculated modes' frequencies follow, in cm⁻¹ at the volume of 0 K, with each one's Grüneisen parameter under an even pressure in brackets. At H: 3 × 94 (2.34), 3 × 166 (0.55), 3 × 195 (0.57), 3 × 226 (1.07), 3 × 246 (1.46), 259 (1.23), 3 × 268 (0.62), 2 × 294 (1.66), 3 × 314 (0.76), 2 × 326 (1.70), 3 × 335 (1.66), 3 × 341 (1.80), 3 × 350 (1.34), 3 × 357 (1.79), 2 × 357 (1.22), 3 × 367 (2.12), 370 (1.48), 408 (1.82), 3 × 412 (1.85), 2 × 423 (2.06), 430 (1.26).", "In DFT the crystal is stable at the wavevectors that were calculated, near the volume that zero-point motion gives it, and hasn't been tested elsewhere. The electrons are smeared by 0.25 eV, which can hide an instability that comes from states near the Fermi level. The crystal is stable throughout the zone in the learned potential PET-OMat, on a structure that the potential relaxed and DFT didn't. Left out are defects, melting and other changes of phase, and any anharmonicity beyond the modes' shift with strain."], "on_the_method": {"caveats": ["The wavevectors were chosen by the learned potential PET-OMat, which gives 7.5 × 10⁻⁶/K for the mean coefficient, on a structure that the potential relaxed and DFT didn't. In our tests such a set typically missed a denser one's mean coefficient by 1%, and one time in ten by 4%.", "For the middle third (320 cm⁻¹, 74% on P) those are 1.36 and 2.3, and for the highest (384 cm⁻¹, 80% on P) 1.75 and 2.7. In our test, a finer set of wavevectors typically moved such a parameter by under 0.1, but by up to 0.4, and a frequency by up to 6%."]}}, "run_times": {"this_calculation": ["The learned potential PET-OMat, relaxation, and quasi-harmonic phonons in supercells (17-atom unit cell): 96 s on 4 vCPUs (AMD EPYC).", "r²SCAN single point, 10 runs (17 atoms, 6×6×6 k-mesh): 46 to 52 s each on 4 vCPUs (Intel Xeon), summing to 8.1 min.", "r²SCAN single point, 6 runs (34 atoms, 54 k-points): 18 to 48 s each on 16 vCPUs, summing to 3.3 min.", "Together these used 91 vCPU-minutes."]}}